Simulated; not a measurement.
{"formula": "Ti(SO3)2", "space_group": "P2_1/c", "property": "electric field gradients and quadrupole couplings", "method": {"name": "r²SCAN+U (U = 1.4 eV on Ti)", "program": "dft", "known_error": "In our tests on 74 crystals, none a known magnet or with a U, 83 quadrupole couplings lay typically 10% from the measured ones, but small ones can be far off, and in four salts with nearly degenerate d orbitals Fe's Mössbauer splittings were mostly 1.6 to 3 times too large."}, "notes": ["The gradients are for atoms at rest. Vzz is the tensor's principal value of largest size. A coupling is the size of eQVzz/h, for the isotope's tabulated quadrupole moment Q (Stone, IAEA, INDC(NDS)-0833, 2021). A site's number counts its element's sites in the structure's order.", "The remaining notes are on the crystal's structure and ground state.", "In our tests on oxides, the gap in r²SCAN with a U missed measured ones by 0.5 eV on average, and was about as often too wide as too narrow."], "caution": "Some of these results are doubtful; see the notes after them.", "structure": {"cell": {"a": 4.69, "b": 8.009, "c": 6.809, "beta": 111.29}, "sites": [["Ti", "2a", 0, 0, 0], ["S", "4e", 0.3538, 0.1366, 0.6832], ["O", "4e", 0.1263, 0.0449, 0.7573], ["O", "4e", 0.2433, 0.1803, 0.1608], ["O", "4e", 0.3509, 0.6503, 0.6195]], "relaxed_in": "r²SCAN+U (U = 1.4 eV on Ti)", "starting_structure": "a guess, made by putting other elements into another crystal's structure, and relaxing or resizing it with learned potentials"}, "values": {"sites": {"Ti": {"Vzz_1e21_V_per_m2": 1.72, "asymmetry": 0.81, "Vzz_axis": "at 76° to its shortest bond (to O)", "isotope": "49Ti", "quadrupole_coupling_size_MHz": 10.2, "highest_NQR_line_MHz": 2.04}, "S": {"Vzz_1e21_V_per_m2": -21.7, "asymmetry": 0.05, "isotope": "33S", "quadrupole_coupling_size_MHz": 36.5, "highest_NQR_line_MHz": 18.2}, "O1": {"Vzz_1e21_V_per_m2": 13.3, "asymmetry": 0.07, "isotope": "17O", "quadrupole_coupling_size_MHz": 8.21, "highest_NQR_line_MHz": 2.46}, "O2": {"Vzz_1e21_V_per_m2": 13.3, "asymmetry": 0.07, "isotope": "17O", "quadrupole_coupling_size_MHz": 8.22, "highest_NQR_line_MHz": 2.46}, "O3": {"Vzz_1e21_V_per_m2": 13.0, "asymmetry": 0.14, "isotope": "17O", "quadrupole_coupling_size_MHz": 8.06, "highest_NQR_line_MHz": 2.41}}}, "ground_state": {"method": "r²SCAN+U", "program": "dft", "energy_above_hull_meV_per_atom": 62, "magnetic_order": "none"}, "notes_on_the_results": {"notes": ["Where the asymmetry is near 1, Vzz's sign and axis say little."]}, "run_times": {"this_property": ["r²SCAN+U single point with electric field gradients (18 atoms, 162 k-points): 9 s on 16 vCPUs (AMD EPYC)."]}}